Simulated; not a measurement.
{"series": "Capture at the (0/-1) level of N_i in silicon, alone and with a neighbouring defect", "what_changes": "the neighbour", "about": "These values are gathered from the members' own records, and the series may have further members that aren't given here. A pair of members is compared in the methods that have both. The methods disagree on it if two put it in opposite orders, each by more than any stated margin, and it's otherwise too close to tell if one is within that margin. Signs are counted likewise. A percentage is null where the mean size is within the margin. Agreement between methods doesn't show that they're right.", "quantities": [{"quantity": "the level above the valence band, in eV", "methods_and_checks": ["DFT, in supercells of 120 to 224 sites, with the screened hybrid HSE06, r²SCAN with 1/ε∞ of exact exchange (DD-r²SCAN), the middle-range hybrid HISS and plain r²SCAN. Each has its own band edges and its own curves, along the line between the two charges' minima. A small v is a vacancy. HSE06's levels passed their lab check, missing 55 measured ones, mostly in Si, Ge and GaN, by 0.13 eV on average (10% of the gap), while HISS's and r²SCAN's failed it. HSE06's differences within a host missed by 0.14 eV, nearly their own mean size, its only three in oxides were about 0.4 eV too shallow, and no gate oxide or silicon nitride was checked."], "members": [{"member": "C_Si–N_i", "HSE06": 0.98, "DD-r²SCAN": 0.98, "HISS": 1.31, "r²SCAN": 0.72}, {"member": "C_i–N_i", "HSE06": 0.86, "DD-r²SCAN": 0.85, "HISS": 1.11, "r²SCAN": 0.61}, {"member": "N_i–O_i", "note": "0 is never the stable charge.", "HSE06": 1.02, "DD-r²SCAN": 1.03, "HISS": 1.36, "r²SCAN": 0.76}, {"member": "Sn_Si–N_i", "note": "Its own record has further notes.", "HSE06": 1.02, "DD-r²SCAN": 1.03, "HISS": 1.35, "r²SCAN": 0.77}], "agreement": {"margin": 0.03, "all methods": {"on_each_member's_sign": {"agree": 4, "disagree": 0}, "on_each_pair's_order": {"agree": 5, "disagree": 0, "too_close_to_tell": 1}}, "DD-r²SCAN against HSE06": {"on_each_member's_sign": {"agree": 4, "disagree": 0}, "on_each_pair's_order": {"agree": 5, "disagree": 0, "too_close_to_tell": 1}, "mean_difference": 0.0025, "mean_absolute_difference_as_percent_of_the_mean_size": 0.8, "mean_absolute_difference_in_changes_between_members_as_percent_of_their_mean_size": 13.5}, "HISS against HSE06": {"on_each_member's_sign": {"agree": 4, "disagree": 0}, "on_each_pair's_order": {"agree": 5, "disagree": 0, "too_close_to_tell": 1}, "mean_difference": 0.313, "mean_absolute_difference_as_percent_of_the_mean_size": 32.2, "mean_absolute_difference_in_changes_between_members_as_percent_of_their_mean_size": 51.9}, "r²SCAN against HSE06": {"on_each_member's_sign": {"agree": 4, "disagree": 0}, "on_each_pair's_order": {"agree": 5, "disagree": 0, "too_close_to_tell": 1}, "mean_difference": -0.255, "mean_absolute_difference_as_percent_of_the_mean_size": 26.3, "mean_absolute_difference_in_changes_between_members_as_percent_of_their_mean_size": 7.7}}}, {"quantity": "the mean of the two charges' relaxation energies, in eV", "methods_and_checks": ["DFT, in supercells of 120 to 224 sites, with the screened hybrid HSE06, r²SCAN with 1/ε∞ of exact exchange (DD-r²SCAN), the middle-range hybrid HISS and plain r²SCAN. Each has its own band edges and its own curves, along the line between the two charges' minima. A small v is a vacancy. These missed their lab check: 20 in HSE06, mostly in GaN, were too large by 0.17 eV on average (53% of their mean), as an offset and not a factor, though changes within a host were good to 28%."], "members": [{"member": "C_Si–N_i", "HSE06": 0.17, "DD-r²SCAN": 0.16, "HISS": 0.19, "r²SCAN": 0.14}, {"member": "C_i–N_i", "HSE06": 0.09, "DD-r²SCAN": 0.09, "HISS": 0.12, "r²SCAN": 0.07}, {"member": "N_i–O_i", "note": "0 is never the stable charge.", "HSE06": 0.21, "DD-r²SCAN": 0.2, "HISS": 0.25, "r²SCAN": 0.16}, {"member": "Sn_Si–N_i", "note": "Its own record has further notes.", "HSE06": 0.21, "DD-r²SCAN": 0.2, "HISS": 0.24, "r²SCAN": 0.16}], "agreement": {"margin": 0.03, "all methods": {"on_each_member's_sign": {"agree": 4, "disagree": 0}, "on_each_pair's_order": {"agree": 3, "disagree": 0, "too_close_to_tell": 3}}, "DD-r²SCAN against HSE06": {"on_each_member's_sign": {"agree": 4, "disagree": 0}, "on_each_pair's_order": {"agree": 5, "disagree": 0, "too_close_to_tell": 1}, "mean_difference": -0.0075, "mean_absolute_difference_as_percent_of_the_mean_size": 4.4, "mean_absolute_difference_in_changes_between_members_as_percent_of_their_mean_size": 7.5}, "HISS against HSE06": {"on_each_member's_sign": {"agree": 4, "disagree": 0}, "on_each_pair's_order": {"agree": 5, "disagree": 0, "too_close_to_tell": 1}, "mean_difference": 0.03, "mean_absolute_difference_as_percent_of_the_mean_size": 17.6, "mean_absolute_difference_in_changes_between_members_as_percent_of_their_mean_size": 15.0}, "r²SCAN against HSE06": {"on_each_member's_sign": {"agree": 4, "disagree": 0}, "on_each_pair's_order": {"agree": 3, "disagree": 0, "too_close_to_tell": 3}, "mean_difference": -0.0375, "mean_absolute_difference_as_percent_of_the_mean_size": 22.1, "mean_absolute_difference_in_changes_between_members_as_percent_of_their_mean_size": 27.5}}}, {"quantity": "the classical barrier to capturing an electron, in eV, where the level is in the gap and the curves give one under 2.5", "methods_and_checks": ["DFT, in supercells of 120 to 224 sites, with the screened hybrid HSE06, r²SCAN with 1/ε∞ of exact exchange (DD-r²SCAN), the middle-range hybrid HISS and plain r²SCAN. Each has its own band edges and its own curves, along the line between the two charges' minima. A small v is a vacancy. These missed their lab check: half of 16 in HSE06 were 0.12 to 2.3 eV where the measured activation energy is under 0.09, so a high one doesn't show that the real capture is slow."], "members": [{"member": "C_Si–N_i", "HSE06": 0.0, "DD-r²SCAN": 0.0, "HISS": 0.01, "r²SCAN": 0.01}, {"member": "C_i–N_i", "HISS": 0.07, "r²SCAN": 0.03}, {"member": "N_i–O_i", "note": "0 is never the stable charge.", "HSE06": 0.01, "DD-r²SCAN": 0.01, "HISS": 0.03, "r²SCAN": 0.04}, {"member": "Sn_Si–N_i", "note": "Its own record has further notes.", "HSE06": 0.01, "DD-r²SCAN": 0.01, "HISS": 0.03, "r²SCAN": 0.04}]}]}